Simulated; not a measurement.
{"series": "Responses to fields and strains: Hf0.5Zr0.5O2 with n Ce on cation sites, in a cell of 32 formula units, as a (001) film at -2% strain", "what_changes": "the number n", "about": "These values are gathered from the members' own records, and the series may have further members that aren't given here. A pair of members is compared in the methods that have both. The methods disagree on it if two put it in opposite orders, each by more than any stated margin, and it's otherwise too close to tell if one is within that margin. Signs are counted likewise. A percentage is null where the mean size is within the margin. Agreement between methods doesn't show that they're right.", "quantities": [{"quantity": "the polar phase's static permittivity normal to the film", "methods_and_checks": ["DFT, for one domain at 0 K, from structures that the learned potential PET-MAD proposed. Each functional has its own relaxations. Against measurements, the static permittivity of stress-free cells in r²SCAN+rVV10 had errors of −31 to +145% (8 values) in HfO2 and its alloys and −11 to +27% (6 values) in ZrO2 and its alloys."], "members": [{"member": "n = 0 (Hf16Zr16O64)", "r²SCAN+rVV10": 22.9, "r²SCAN": 23.4, "PBEsol": 23.7, "LDA": 22.4}, {"member": "n = 2 (Hf15Zr15Ce2O64)", "r²SCAN+rVV10": 24.7, "r²SCAN": 25.2, "PBEsol": 25.7, "LDA": 24.5}, {"member": "n = 4 (Hf14Zr14Ce4O64)", "r²SCAN+rVV10": 26.9, "r²SCAN": 27.3, "PBEsol": 28.1, "LDA": 27.3}], "agreement": {"margin": 0.3, "all methods": {"on_each_member's_sign": {"agree": 3, "disagree": 0}, "on_each_pair's_order": {"agree": 3, "disagree": 0}}, "r²SCAN against r²SCAN+rVV10": {"on_each_member's_sign": {"agree": 3, "disagree": 0}, "on_each_pair's_order": {"agree": 3, "disagree": 0}, "mean_difference": 0.467, "mean_absolute_difference_as_percent_of_the_mean_size": 1.9, "mean_absolute_difference_in_changes_between_members_as_percent_of_their_mean_size": 2.5}, "PBEsol against r²SCAN+rVV10": {"on_each_member's_sign": {"agree": 3, "disagree": 0}, "on_each_pair's_order": {"agree": 3, "disagree": 0}, "mean_difference": 1.0, "mean_absolute_difference_as_percent_of_the_mean_size": 4.0, "mean_absolute_difference_in_changes_between_members_as_percent_of_their_mean_size": 10.0}, "LDA against r²SCAN+rVV10": {"on_each_member's_sign": {"agree": 3, "disagree": 0}, "on_each_pair's_order": {"agree": 3, "disagree": 0}, "mean_difference": -0.1, "mean_absolute_difference_as_percent_of_the_mean_size": 1.5, "mean_absolute_difference_in_changes_between_members_as_percent_of_their_mean_size": 22.5}}}, {"quantity": "the polar phase's e33, in C/m²", "methods_and_checks": ["DFT, for one domain at 0 K, from structures that the learned potential PET-MAD proposed. Each functional has its own relaxations. Signs are for an axis along the polarisation, as counted from the fluorite structure. This quantity wasn't checked against measurements in HfO2 or ZrO2."], "members": [{"member": "n = 0 (Hf16Zr16O64)", "r²SCAN+rVV10": -0.9, "r²SCAN": -0.71, "PBEsol": -0.82, "LDA": -1.05}, {"member": "n = 2 (Hf15Zr15Ce2O64)", "r²SCAN+rVV10": -0.99, "r²SCAN": -0.78, "PBEsol": -0.91, "LDA": -1.15}, {"member": "n = 4 (Hf14Zr14Ce4O64)", "r²SCAN+rVV10": -0.97, "r²SCAN": -0.75, "PBEsol": -0.85, "LDA": -1.05}], "agreement": {"margin": 0.015, "all methods": {"on_each_member's_sign": {"agree": 3, "disagree": 0}, "on_each_pair's_order": {"agree": 2, "disagree": 0, "too_close_to_tell": 1}}, "r²SCAN against r²SCAN+rVV10": {"on_each_member's_sign": {"agree": 3, "disagree": 0}, "on_each_pair's_order": {"agree": 3, "disagree": 0}, "mean_difference": 0.207, "mean_absolute_difference_as_percent_of_the_mean_size": 21.7, "mean_absolute_difference_in_changes_between_members_as_percent_of_their_mean_size": 33.3}, "PBEsol against r²SCAN+rVV10": {"on_each_member's_sign": {"agree": 3, "disagree": 0}, "on_each_pair's_order": {"agree": 3, "disagree": 0}, "mean_difference": 0.0933, "mean_absolute_difference_as_percent_of_the_mean_size": 9.8, "mean_absolute_difference_in_changes_between_members_as_percent_of_their_mean_size": 44.4}, "LDA against r²SCAN+rVV10": {"on_each_member's_sign": {"agree": 3, "disagree": 0}, "on_each_pair's_order": {"agree": 2, "disagree": 0, "too_close_to_tell": 1}, "mean_difference": -0.13, "mean_absolute_difference_as_percent_of_the_mean_size": 13.6, "mean_absolute_difference_in_changes_between_members_as_percent_of_their_mean_size": 88.9}}}, {"quantity": "the polar phase's d33 with its plane clamped, in pm/V", "methods_and_checks": ["DFT, for one domain at 0 K, from structures that the learned potential PET-MAD proposed. Each functional has its own relaxations. Signs are for an axis along the polarisation, as counted from the fluorite structure. This quantity wasn't checked against measurements in HfO2 or ZrO2."], "members": [{"member": "n = 0 (Hf16Zr16O64)", "r²SCAN+rVV10": -2.13, "r²SCAN": -1.66, "PBEsol": -2.01, "LDA": -2.47}, {"member": "n = 2 (Hf15Zr15Ce2O64)", "r²SCAN+rVV10": -2.44, "r²SCAN": -1.9, "PBEsol": -2.29, "LDA": -2.79}, {"member": "n = 4 (Hf14Zr14Ce4O64)", "r²SCAN+rVV10": -2.38, "r²SCAN": -1.83, "PBEsol": -2.12, "LDA": -2.5}], "agreement": {"margin": 0.05, "all methods": {"on_each_member's_sign": {"agree": 3, "disagree": 0}, "on_each_pair's_order": {"agree": 2, "disagree": 0, "too_close_to_tell": 1}}, "r²SCAN against r²SCAN+rVV10": {"on_each_member's_sign": {"agree": 3, "disagree": 0}, "on_each_pair's_order": {"agree": 3, "disagree": 0}, "mean_difference": 0.52, "mean_absolute_difference_as_percent_of_the_mean_size": 22.4, "mean_absolute_difference_in_changes_between_members_as_percent_of_their_mean_size": 25.8}, "PBEsol against r²SCAN+rVV10": {"on_each_member's_sign": {"agree": 3, "disagree": 0}, "on_each_pair's_order": {"agree": 3, "disagree": 0}, "mean_difference": 0.177, "mean_absolute_difference_as_percent_of_the_mean_size": 7.6, "mean_absolute_difference_in_changes_between_members_as_percent_of_their_mean_size": 45.2}, "LDA against r²SCAN+rVV10": {"on_each_member's_sign": {"agree": 3, "disagree": 0}, "on_each_pair's_order": {"agree": 2, "disagree": 0, "too_close_to_tell": 1}, "mean_difference": -0.27, "mean_absolute_difference_as_percent_of_the_mean_size": 11.7, "mean_absolute_difference_in_changes_between_members_as_percent_of_their_mean_size": 74.2}}}, {"quantity": "the tetragonal phase's static permittivity normal to the film, with its fourfold axis along the film's normal", "methods_and_checks": ["DFT, for one domain at 0 K, from structures that the learned potential PET-MAD proposed. Each functional has its own relaxations. Against measurements, the static permittivity of stress-free cells in r²SCAN+rVV10 had errors of −31 to +145% (8 values) in HfO2 and its alloys and −11 to +27% (6 values) in ZrO2 and its alloys."], "members": [{"member": "n = 0 (Hf16Zr16O64)", "r²SCAN+rVV10": 17.3, "r²SCAN": 17.2, "PBEsol": 18.5, "LDA": 18.8}, {"member": "n = 4 (Hf14Zr14Ce4O64)", "note": "In r²SCAN the tetragonal cell has distorted with the cell's own period, and only 21% of the Hf and Zr that could have eight bonds keep them. That can halve its permittivity. The other methods are in a less distorted form.", "r²SCAN+rVV10": 20.6, "r²SCAN": 20.7, "PBEsol": 22.3, "LDA": 22.7}], "agreement": {"margin": 0.2, "all methods": {"on_each_member's_sign": {"agree": 2, "disagree": 0}, "on_each_pair's_order": {"agree": 1, "disagree": 0}}, "r²SCAN against r²SCAN+rVV10": {"on_each_member's_sign": {"agree": 2, "disagree": 0}, "on_each_pair's_order": {"agree": 1, "disagree": 0}, "mean_difference": 0.0, "mean_absolute_difference_as_percent_of_the_mean_size": 0.5, "mean_absolute_difference_in_changes_between_members_as_percent_of_their_mean_size": 6.1}, "PBEsol against r²SCAN+rVV10": {"on_each_member's_sign": {"agree": 2, "disagree": 0}, "on_each_pair's_order": {"agree": 1, "disagree": 0}, "mean_difference": 1.45, "mean_absolute_difference_as_percent_of_the_mean_size": 7.7, "mean_absolute_difference_in_changes_between_members_as_percent_of_their_mean_size": 15.2}, "LDA against r²SCAN+rVV10": {"on_each_member's_sign": {"agree": 2, "disagree": 0}, "on_each_pair's_order": {"agree": 1, "disagree": 0}, "mean_difference": 1.8, "mean_absolute_difference_as_percent_of_the_mean_size": 9.5, "mean_absolute_difference_in_changes_between_members_as_percent_of_their_mean_size": 18.2}}}, {"quantity": "the monoclinic phase's static permittivity normal to the film, with its long axis (when stress-free) along the film's normal and its twofold axis in the film's plane", "methods_and_checks": ["DFT, for one domain at 0 K, from structures that the learned potential PET-MAD proposed. Each functional has its own relaxations. Against measurements, the static permittivity of stress-free cells in r²SCAN+rVV10 had errors of −31 to +145% (8 values) in HfO2 and its alloys and −11 to +27% (6 values) in ZrO2 and its alloys."], "members": [{"member": "n = 0 (Hf16Zr16O64)", "r²SCAN+rVV10": 15.1, "r²SCAN": 15.4, "PBEsol": 15.6, "LDA": 14.9}, {"member": "n = 2 (Hf15Zr15Ce2O64)", "r²SCAN+rVV10": 16.1, "r²SCAN": 16.3, "PBEsol": 16.6, "LDA": 15.8}, {"member": "n = 4 (Hf14Zr14Ce4O64)", "note": "In every method the monoclinic cell lies 38 to 41% of the way from the pure phase to the tetragonal phase, so its permittivity can be far from an undistorted one's.", "r²SCAN+rVV10": 18.6, "r²SCAN": 18.9, "PBEsol": 19.5, "LDA": 18.8}], "agreement": {"margin": 0.2, "all methods": {"on_each_member's_sign": {"agree": 3, "disagree": 0}, "on_each_pair's_order": {"agree": 3, "disagree": 0}}, "r²SCAN against r²SCAN+rVV10": {"on_each_member's_sign": {"agree": 3, "disagree": 0}, "on_each_pair's_order": {"agree": 3, "disagree": 0}, "mean_difference": 0.267, "mean_absolute_difference_as_percent_of_the_mean_size": 1.6, "mean_absolute_difference_in_changes_between_members_as_percent_of_their_mean_size": 2.9}, "PBEsol against r²SCAN+rVV10": {"on_each_member's_sign": {"agree": 3, "disagree": 0}, "on_each_pair's_order": {"agree": 3, "disagree": 0}, "mean_difference": 0.633, "mean_absolute_difference_as_percent_of_the_mean_size": 3.8, "mean_absolute_difference_in_changes_between_members_as_percent_of_their_mean_size": 11.4}, "LDA against r²SCAN+rVV10": {"on_each_member's_sign": {"agree": 3, "disagree": 0}, "on_each_pair's_order": {"agree": 3, "disagree": 0}, "mean_difference": -0.1, "mean_absolute_difference_as_percent_of_the_mean_size": 1.4, "mean_absolute_difference_in_changes_between_members_as_percent_of_their_mean_size": 14.3}}}]}